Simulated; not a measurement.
{"formula": "InAlRuO6", "space_group": "P-31c", "property": "Bader charges", "method": {"name": "r²SCAN, with Bader's analysis of the density", "program": "our DFT code", "known_error": "In our tests on over 100 crystals, our DFT code's and VASP's mean charges of an element differed by 0.01 e in the median, and by about 0.3 e at most, in perchlorates, where our DFT code's match a calculation with all the electrons."}, "notes": ["A Bader charge is not an oxidation state: in a salt it's usually smaller, and in an alloy it also counts how the atoms share the space.", "Our own script averages the atoms' charges, and gives any maximum of the density on a bond between two like atoms of a non-metal or metalloid to those atoms.", "Electrons between the atoms, as in an electride, count as an atom's unless the density has a maximum there.", "The remaining notes are on the crystal's structure and ground state.", "Without a U, r²SCAN can turn an insulating oxide or halide with moments into a metal.", "r²SCAN can give a metal moments that are too large, or that the real one lacks, and can choose the wrong order."], "caution": "The crystal's structure or ground state is in some doubt; see the notes after the results.", "structure": {"cell": {"a": 4.969, "c": 9.088}, "sites": [["In", "2b", 0, 0, 0], ["Al", "2c", "1/3", "2/3", 0.25], ["Ru", "2d", "2/3", "1/3", 0.25], ["O", "12i", 0.0039, 0.3612, 0.137]], "relaxed_in": "r²SCAN", "starting_structure": "a calculated one from the Alexandria database"}, "values": {"mean_charges_e": {"In": 2.06, "Al": 2.59, "Ru": 2.27, "O": -1.15}, "mean_basin_volumes_Å3": {"In": 11.6, "Al": 3.1, "Ru": 9.3, "O": 12.2}}, "ground_state": {"method": "r²SCAN", "program": "our DFT code", "energy_above_hull_meV_per_atom": 50, "magnetic_order": "ferromagnetic"}, "notes_on_the_results": {"notes": ["The remaining notes are on the crystal's structure and ground state.", "The Ru ions lie on a symmetry axis and, by a rough count from the net moment, may have their d level partly filled. Uniform strains that split it led to no clearly lower state, but no run started from a Jahn–Teller distortion that alternates from ion to ion. So r²SCAN could have missed a gap that needs such a distortion, or an order of the orbitals or charges.", "The ground state leaves out spin–orbit coupling, which is strong on Ru, and can change or remove the moments, and with them the order and any gap."]}, "run_times": {"this_property": ["Our DFT code, r²SCAN single point with Bader charges (18 atoms, 768 k-points, spin-polarised): 30 s on 16 vCPUs (AMD EPYC)."]}}